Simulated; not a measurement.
{"formula": "Y2Rh5As2", "space_group": "P4/mmm", "property": "optical response and colour of a metal", "method": {"name": "r²SCAN", "program": "dft", "known_error": "In our tests on 21 metals, its reflectance near 633 nm missed the measured one by 4 percentage points in the median, but by 19 to 28 in copper, TiN and AuAl₂, and in an earlier test by 38 in VN."}, "notes": ["The spectrum is that of independent particles, without local fields or spin–orbit coupling. The free electrons' damping isn't calculated, but taken as 0.1 eV. The transitions between bands are smeared by 0.1 eV, and their lifetimes, which would smooth peaks and dips, are left out.", "A reflectance is a flat surface's at normal incidence, and the colour is that of its mirror reflection in daylight. They and ε are means over polarisations. The film is free-standing and has that mean ε, and the sunlight is AM1.5G. The sphere is far smaller than the wavelength, and a value for a range is a mean over photon energy.", "The lowest plasmon is taken as the first energy at which ε₁ rises through zero with an ε₂ under 2, or under 5 if that zero is sharp. The strongest peak of energy loss can lie far higher. Over 8 eV ε₁ often grazes zero, so the plasmon can be many eV wide, and another zero could have counted. Its energy hasn't been tested against measurement."], "values": {"unscreened_plasma_energy_of_free_electrons_eV": 3.32, "least_unscreened_plasma_energy_over_polarisations_eV": 3.06, "polarisation_of_plasmon_and_onset": "across c", "lowest_plasmon_eV": 13.02, "interband_onset_eV": null, "reflectance_percent": {"450 nm": 54, "550 nm": 53, "633 nm": 66, "650 nm": 66}, "permittivity_at_633_nm": {"ε1": -10, "ε2": 21}, "interband_ε2": {"0.5 eV": 54, "0.75 eV": 50, "1 eV": 44, "1.25 eV": 45, "1.5 eV": 32, "2 eV": 19, "3 eV": 11, "5 eV": 7.5}, "plasmonic_quality_−ε1/ε2_at_633_nm": 0.48, "colour_CIELAB": {"L*": 80, "a*": 5, "b*": 2, "C*": 6}, "sunlight_absorbed_by_an_opaque_piece_percent": 39, "daylight_through_a_10_nm_film_percent": 25, "width_of_hyperbolic_range_eV": 0.0, "absorption_of_a_small_sphere_in_water_um2_per_um3": {"400 to 700 nm": 17, "700 to 1350 nm": 3.8}, "mean_interband_ε2_from_800_to_2500_nm": 46}, "structure": {"cell": {"a": 4.18, "c": 8.798}, "sites": [["Y", "1a", 0, 0, 0], ["Y", "1b", 0, 0, 0.5], ["Rh", "1c", 0.5, 0.5, 0], ["Rh", "4i", 0, 0.5, 0.2308], ["As", "2h", 0.5, 0.5, 0.3541]], "relaxed_in": "r²SCAN", "starting_structure": "a calculated one from the Alexandria database"}, "ground_state": {"method": "r²SCAN", "program": "dft", "energy_above_hull_meV_per_atom": 48, "magnetic_order": "none"}, "notes_on_the_results": {"notes": ["The free electrons' plasma energy is 3.32 eV (3.4 across c and 3.1 along c). The plasmon is given for light polarised across c, where the crystal conducts best. That polarisation's ε₁ first rises through zero at 0.42 eV, but with an ε₂ of 61 that is too damped to count as a plasmon. The lowest zero that is sharp, or has little loss, is the plasmon at 13.02 eV.", "Up to 8 eV, the mean ε₂ of the transitions between bands has local peaks of 63 at 0.6 eV and 10 at 5.5 eV. For light polarised across c, the ε₂ of the transitions between bands is already over 1 at 0.3 eV, the lowest energy that is looked at, so no onset is given. A clear window, in which it stays under 1 just above the plasmon, is looked for only where the plasmon lies under 5 eV.", "The absorption of a small sphere of it in water has no strong, clear peak between 0.5 and 5 eV, but rises to 49 μm² per μm³ by 5 eV. The sphere's plasmon needs ε₁ near −3.5 and a small ε₂.", "From 5.55 eV to 6.38 eV, ε₁ is negative for one polarisation and positive for another, and that is the widest of several such stretches. But to count as hyperbolic it has to be larger in size than ε₂ in both, and no such range is 0.05 eV wide. Within that stretch it comes nearest at 6.12 eV, where ε is 0.40 + 7.2i across c and −0.98 + 7.6i along c."]}, "run_times": {"this_property": ["r²SCAN single point with independent-particle optics (9 atoms, 384 k-points, 192-point k-mesh for the optics, 150 bands, k·p interpolation between the k-points): 86 s on 4 vCPUs (AMD EPYC)."]}}